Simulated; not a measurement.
{"formula": "CsAgGa2Cl8", "space_group": "P-3", "property": "relaxed structure and formation energy", "method": {"name": "r²SCAN+rVV10", "program": "dft"}, "notes": ["A learned potential took the relaxation's first steps, and DFT finished it. No distortion of lower symmetry was looked for, except any that an order of spins or orbitals brings, so the crystal may be unstable against one.", "The hull is built from a list of measured and predicted phases of these elements, in the same method. Most of those were relaxed by a learned potential and then loosely by DFT, which in a few left the potential's cell as it was.", "In our tests the cohesive energies of 22 transition metals missed by 0.4 eV per atom on average, and a compound carries its elements' errors in proportion.", "A label such as Cl1 counts that element's sites, in the structure's order.", "The formation energy is relative to bcc Cs, fcc Ag, α-Ga and Cl₂ molecules.", "Our list of phases has no other structure of this formula, so none was compared.", "r²SCAN+rVV10 puts Cu's and Ag's filled d levels too high, so such a compound's gap is typically 1 to 2 eV too narrow, and can close."], "values": {"formation_energy_eV_per_atom": -1.517, "energy_above_hull_meV_per_atom": 0, "cohesive_energy_eV_per_atom": 3.23, "band_gap_eV": 3.57, "gap_is_direct": false, "least_direct_gap_eV": 3.63, "density_g_per_cm3": 3.39, "volume_Å3_per_atom": 27.07, "magnetic_order": "none", "dimensions_of_bonding": 3, "is_polar": false, "nearest_neighbours_Å": {"Ga–Cl": 2.19, "Ag–Cl": 2.73, "Cs–Cl": 3.69}, "neighbours": {"Cs": "12 Cl (6 at 3.69 and 6 at 3.70 Å) [CsCl₁₂ cuboctahedron]", "Ag": "6 Cl at 2.73 Å [AgCl₆ octahedron]", "Ga": "4 Cl at 2.19 Å [GaCl₄ tetrahedron]", "Cl1": "1 Ga at 2.19 Å and 3 Cs at 3.69 Å", "Cl2": "1 Ga at 2.19 Å, 1 Ag at 2.73 Å (Ga–Cl–Ag 123°) and 1 Cs at 3.70 Å"}, "lowest_mixture_of_other_formulas": [{"formula": "AgGaCl4", "space_group": "P2_1/c", "share_of_atoms": 0.5, "formation_energy_eV_per_atom": -1.174, "structure_is_by_analogy": true}, {"formula": "CsGaCl4", "space_group": "Pnma", "share_of_atoms": 0.5, "formation_energy_eV_per_atom": -1.846, "structure_is_from": "the Materials Project"}], "energy_above_that_mixture_meV_per_atom": -7}, "structure": {"cell": {"a": 6.381, "c": 9.211}, "sites": [["Cs", "1a", 0, 0, 0], ["Ag", "1b", 0, 0, 0.5], ["Ga", "2d", "1/3", "2/3", 0.2518], ["Cl", "2d", "1/3", "2/3", 0.0146], ["Cl", "6g", 0.0019, 0.3449, 0.3238]], "relaxed_in": "r²SCAN+rVV10", "before_relaxation": {"source": "a calculated one from the Alexandria database", "space_group": "P-3", "cell": {"a": 6.625, "c": 9.874}, "sites": [["Cs", "1a", 0, 0, 0], ["Ag", "1b", 0, 0, 0.5], ["Ga", "2d", "1/3", "2/3", 0.2596], ["Cl", "2d", "1/3", "2/3", 0.0359], ["Cl", "6g", 0.0202, 0.3433, 0.3263]]}}, "notes_on_the_results": {"notes": ["Through its 6 Cl, Ag shares corners with 6 Ga. Through its 4 Cl, Ga shares corners with 3 Ag. That count leaves out Cs.", "No moments survive from a start with parallel spins.", "The band gap is indirect, from M to Γ. The least direct gap lies at Γ."], "on_the_method": {"known_error": "On compounds with a large volume per atom in our tests, it missed measured formation enthalpies by 0.06 eV per atom and volumes by 1.7% on average. Its competing phases and elements may have used any of our builds. Put on one zero, their energies agreed within 0.13 meV per atom in nine of ten, but about one magnetic run in fifty ended in another state."}}, "run_times": {"relaxation_and_ground_state": ["The learned potential PET-MAD, first guess at the structure, which DFT may not use (12 atoms): 10 s on 4 vCPUs (Intel Xeon).", "r²SCAN+rVV10 single point (12 atoms, 24 k-points, spin-polarised): 23 s on 4 vCPUs (Intel Xeon).", "r²SCAN+rVV10 single point (12 atoms, 150 k-points): 8 s on 16 vCPUs (Intel Xeon).", "r²SCAN+rVV10 relaxation (12 atoms, 24 k-points, 6 steps): 23 s on 4 vCPUs (Intel Xeon).", "r²SCAN+rVV10 single point with band energies (12 atoms, 24 k-points, bands at 39 k-points): 8 s on 16 vCPUs (Intel Xeon).", "r²SCAN+rVV10 single point with band energies (12 atoms, 24 k-points, bands at 10 k-points): 11 s on 4 vCPUs (Intel Xeon).", "Together these used 8.7 vCPU-minutes."]}}